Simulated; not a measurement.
{"formula": "MgS", "space_group": "Fm-3m", "property": "the electronic permittivity and Born charges in a chosen functional, on the same structure", "method": {"name": "the electrons' response, starting from the crystal as relaxed in r²SCAN", "program": "our DFT code", "settings": {"functional": "pbesol"}, "run_in": "PBEsol", "as_run": ["Our DFT code calculated the response to a field by perturbation theory in PBEsol, on the structure from r²SCAN."], "by_quantity": ["birefringence: PBEsol, on the structure from r²SCAN, of the electrons alone, at long wavelengths; in size", "electronic permittivity: PBEsol, on the structure from r²SCAN", "refractive index: PBEsol, on the structure from r²SCAN, of the electrons alone, at long wavelengths"], "in_general": "Perturbation theory in the chosen functional, with no U, gives the electrons' response to a uniform field, with local fields and exchange and correlation. The structure and magnetic order stay the ground state's, so a difference between functionals is the electrons' alone. Against about 20 crystals' measurements, the mean permittivity in PBEsol was typically 10% high, in r²SCAN 4% high and in HSE06 2% off, more at narrow gaps. Our DFT code, or in a repeat VASP, gives the permittivity and the Born charges, and our own scripts impose the crystal's symmetry and the charges' sum rule, and take square roots for the indices."}, "notes": ["Our DFT code calculated the response to a field by perturbation theory in PBEsol, on the structure from r²SCAN."], "values": {"electronic_permittivity_in_PBEsol": 5.53, "refractive_index_in_PBEsol": 2.351, "birefringence_in_PBEsol": 0}, "structure": {"cell": {"a": 5.204}, "sites": [["Mg", "4a", 0, 0, 0], ["S", "4b", 0.5, 0.5, 0.5]], "relaxed_in": "r²SCAN", "starting_structure": "a measured one from the Crystallography Open Database"}, "notes_on_the_results": {"notes": ["Electronic permittivity ε∞, with the ions held: 5.53. Well below the gap and above the vibrations, the mean gives a refractive index of 2.351.", "Born charges in e, as means over directions: Mg +2.32, S −2.32."]}, "run_times": {"this_calculation": ["Our DFT code, PBEsol single point (2 atoms, 6×6×6 k-mesh): 1 s on 4 vCPUs (Intel Xeon).", "Our DFT code, PBEsol DFPT permittivity and Born charges with their ground state (2 atoms, 6×6×6 k-mesh, 6×6×6 k-mesh for the field's response in a reduced basis): 4 s on 4 vCPUs (Intel Xeon).", "Together these used 20 vCPU-seconds."]}}